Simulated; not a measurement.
{"formula": "LiTaO3", "space_group": "R3c", "property": "point defect", "of": {"defect": "Ti on Li's site"}, "method": {"name": "DD-RSH-CAM supercell at one k-point, with the atoms relaxed from where r²SCAN left them after a search in PBEsol, and corrected for its size, with r²SCAN's changes of energy in a larger supercell of 190 atoms", "program": "VASP 6.6.1, with our DFT code for the band gap and the permittivities, and pydefect 0.10.1 for the correction", "known_error": "Only four levels of V to Ni in semiconductors were checked, which were 0.5 eV from measured ones on average and up to 1.2; those tests had no larger supercell and no relaxation in the hybrid. This method failed a later check on 3d metals on a host atom's site, though it would have passed without the cases in Ge. It missed 4 of 13 measured levels, and we allowed at most a fifth. With each missed one put at a band edge, it was off by 27% of the gap on average, and a guess of mid-gap by 28%. That leaves out 32 more, which it hadn't settled or hadn't been run for. Of the 8 in hosts other than Ge it missed 1, and was off by 19%, against that guess's 23%."}, "notes": ["Charges from +3 to −1 were calculated, in a supercell of 80 atoms whose images lie 10.3 Å apart. There, at one mean-value k-point, away from Γ, VASP relaxed 24 defect structures with PBEsol, and then, with r²SCAN, the best at each charge that the defect held. A relaxation stops, often at its first step in the second functional, once it is predicted to gain under 4 meV more in the first or 8 meV in the second, and that gain is counted. One that runs out of steps may have up to 50 meV left. The size correction (after Kumagai and Oba) uses a static permittivity of 33 to 39 by axis.", "The remaining notes are on the crystal's structure and ground state.", "In a wide-gap oxide of Ti, V, Nb, Ta, Mo or W, the gap in r²SCAN is typically 0 to 15% below the measured edge of absorption, by our tests.", "With spin–orbit coupling a gap in r²SCAN is usually too narrow, so it needn't be nearer the real one than the gap without."], "caution": "Some of these results are doubtful; see the notes after them.", "values": {"stable_charges": null, "transition_levels": null}, "structure": {"cell": {"a": 5.136, "c": 13.8}, "sites": [["Li", "6a", 0, 0, 0], ["Ta", "6a", 0, 0, 0.2168], ["O", "18b", 0.0471, 0.3437, 0.2856]], "relaxed_in": "r²SCAN", "starting_structure": "a measured one from the Crystallography Open Database"}, "ground_state": {"method": "r²SCAN", "program": "our DFT code", "energy_above_hull_meV_per_atom": 0, "magnetic_order": "none"}, "notes_on_the_results": {"notes": ["VASP then relaxed the perfect cell and five of the defect's structures in DD-RSH-CAM, on the same lattice. The perfect cell's atoms moved by up to 0.04 Å, which gained 0.32 eV, and the defect's structures were given the same moves beforehand. The valence-band top is the perfect cell's highest level, moved by r²SCAN's step from its k-point to the true top. The gap of 6.68 eV is DD-RSH-CAM's by our DFT code on r²SCAN's structure, plus the 0.10 eV by which relaxing widened it at the cell's k-point. These values leave out spin–orbit coupling, which narrows the ground state's gap by 0.13 eV. DD-RSH-CAM's share of exact exchange falls from 100% at short range to 22% at long range, which is the inverse of the crystal's electronic permittivity, and is half way between at 0.3 Å. Where a band edge is made of d levels whose shell isn't full, DD-RSH-CAM's gap can be far too wide: by 1 to 3 eV in the monoxides from MnO to NiO (Liu et al., 2020, J. Phys.: Condens. Matter 32, 015502). In our tests it is 0.7 eV too wide in TiO₂, whose shell is empty, and in LiCoO₂, whose cobalt has no moment, it is 6.5 eV where HSE06 gives 4.2.", "With r²SCAN, VASP also relaxed the states that are stable or nearly so in a larger supercell, of 190 atoms whose images lie 13.7 Å apart, and corrected them likewise. That changed their energies by +0.06 eV at +3, −0.02 eV at +2, −0.01 eV at +1, −0.04 eV at 0 and +0.01 eV at −1. DD-RSH-CAM wasn't run in that cell, and its energies at those charges are given the same changes.", "Its levels in DD-RSH-CAM aren't settled, since at a charge of 0 a carrier has a wide orbital, which in so small a cell gains up to 0.4 eV too much by exchange with itself.", "Counting from the valence-band top, the study from r²SCAN's energies, in HSE06's gap of 5.4 eV, has (+3/+2) at 3.91 eV; (+2/+1) at 4.57 eV; (+1/0) at 4.88 eV; (0/−1) at 5.07 eV. That puts (+3/+2) 1.47 eV, (+2/+1) 0.81 eV, (+1/0) 0.51 eV and (0/−1) 0.31 eV below HSE06's conduction-band bottom. Not all of that study's levels are settled.", "These further numbers aren't settled. By DD-RSH-CAM's own states, at +3, +2, +1, 0 and −1, (+3/+2) lies 2.85 eV below the conduction-band bottom, (+2/+1) lies 1.05 eV below the conduction-band bottom and (+1/0) lies 0.88 eV below the conduction-band bottom. The energy of so spread an electron depends on the cell. At its one k-point, the perfect crystal's lowest empty level lies 0.00 eV above the conduction-band bottom, and the electron gains up to 0.41 eV by exchange with itself.", "The functionals r²SCAN and HSE06 agree that this defect can turn positive (a donor level) or negative (an acceptor level), and that it is stable at a charge of +3, +2, +1, 0 and −1. A level counts here however deep it is, and needn't dope the crystal. The defect has no settled list of charges in DD-RSH-CAM. Of the levels that can be compared, (+3/+2) differs most: r²SCAN and HSE06 put it 73% and 67% of the way up their gaps, and differ by 6% of the gap. Levels that aren't settled in r²SCAN, HSE06 or DD-RSH-CAM are left out of this comparison, and the functionals may differ more on those. These results aren't independent: each hybrid starts from r²SCAN's structures and spins and tries no other charge, and r²SCAN takes HSE06's band edges.", "The remaining notes are on the crystal's structure and ground state.", "Learned potentials relaxed some other structures of this formula and put them higher, and DFT didn't calculate them, so one may still be lower."]}, "run_times": {"this_property": ["Our DFT code, r²SCAN DFPT permittivity and Born charges with their ground state (10 atoms, 108 k-points, further k-points of its own for the field's response): 15 s on 4 vCPUs (AMD EPYC 7R43).", "Our DFT code, RPA@r²SCAN dielectric matrix at one q-point with its ground state (10 atoms, 4 k-points, 943 empty bands, 150 eV screening cutoff): 4 s on 16 vCPUs (AMD EPYC).", "Our DFT code, DD-RSH-CAM single point (10 atoms, 4×4×4 k-mesh): 23 s on 16 vCPUs (Intel Xeon).", "Our DFT code, DD-RSH-CAM's screened stand-in single point with band energies (10 atoms, 4×4×4 k-mesh, bands at 3 k-points): 14 s on 16 vCPUs (AMD EPYC).", "Our DFT code, r²SCAN single point (10 atoms, 108 k-points): 4 s on 4 vCPUs (Intel Xeon 6975P-C).", "Our DFT code, HSE06 single point with band energies (10 atoms, 4×4×4 k-mesh, bands at 3 k-points): 14 s on 16 vCPUs (Intel Xeon).", "Our DFT code, r²SCAN single point with band energies (10 atoms, 6×6×6 k-mesh, bands at 4 k-points): 6 s on 4 vCPUs (AMD EPYC 9R45).", "Our DFT code, r²SCAN DFPT Γ-point phonons, permittivity and Born charges with their ground state (10 atoms, 108 k-points, further k-points of its own for the field's response): 42 s on 4 vCPUs (Intel Xeon Platinum 8259CL).", "pydefect, finite-size charge corrections, 34 runs: 2 to 3 s each on 4 vCPUs (AMD EPYC), summing to 79 s.", "Its runs, timed or not, include those on the perfect crystal, and the semilocal search for the defect's structures."]}}